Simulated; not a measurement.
{"formula": "SrY2TiN4", "space_group": "Cmcm", "property": "Bader charges", "method": {"name": "r²SCAN, with Bader's analysis of the density", "program": "our DFT code", "known_error": "In our tests on over 100 crystals, our DFT code's and VASP's mean charges of an element differed by 0.01 e in the median, and by about 0.3 e at most, in perchlorates, where our DFT code's match a calculation with all the electrons."}, "notes": ["Sites are numbered by element in the order of the structure's list, and are given only where an element's atoms differ by 0.05 e or more.", "A Bader charge is not an oxidation state: in a salt it's usually smaller, and in an alloy it also counts how the atoms share the space.", "Our own script averages the atoms' charges, and gives any maximum of the density on a bond between two like atoms of a non-metal or metalloid to those atoms.", "The remaining notes are on the crystal's structure and ground state.", "The gap in r²SCAN is typically 20 to 30% too narrow, by our tests."], "structure": {"cell": {"a": 3.462, "b": 11.939, "c": 11.866}, "sites": [["Sr", "4c", 0, 0.1016, 0.25], ["Y", "8f", 0, 0.3708, 0.0381], ["Ti", "4c", 0, 0.8324, 0.25], ["N", "4a", 0, 0, 0], ["N", "4c", 0, 0.4155, 0.25], ["N", "8f", 0, 0.2576, 0.6214]], "relaxed_in": "r²SCAN", "starting_structure": "a calculated one from the Alexandria database"}, "values": {"mean_charges_e": {"Sr": 1.5, "Y": 1.99, "Ti": 1.88, "N": -1.84}, "charges_of_unlike_sites_e": {"N1": -1.94, "N2": -1.82, "N3": -1.8}, "mean_basin_volumes_Å3": {"Sr": 18.0, "Y": 13.3, "Ti": 8.4, "N": 17.4}}, "ground_state": {"method": "r²SCAN", "program": "our DFT code", "energy_above_hull_meV_per_atom": 83, "magnetic_order": "none"}, "run_times": {"this_property": ["Our DFT code, r²SCAN single point with Bader charges (16 atoms, 192 k-points): 28 s on 4 vCPUs (AMD EPYC)."]}}